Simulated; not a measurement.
{"material": "YCu2Si2", "space_group": "I4/mmm (139)", "method": "Plane-wave PAW DFT in our DFT code, on a perfect, fully ordered crystal, which may really be disordered, or stable only at another pressure or temperature. The main method, r²SCAN, relaxed it at 0 K within its space group, and searched its primitive cell for a lower electronic or magnetic state. Its Fermi surface is in r²SCAN, PBEsol, LAK (the meta-GGA of Lebeda, Aschebrock and Kümmel), HSE06 and r²SCAN with spin–orbit coupling, all from that structure and any moments, with no further search. Spin–orbit coupling is left out unless it's named. The interpolated bands were cut into sheets at a row of energies, for a thermal mean at 295 K, and Chambers's formula was summed over the electrons' semiclassical orbits on them, without magnetic breakdown. Except in any section on phonons, the scattering isn't calculated. Every state is assumed to have either the same mean free path λ or the same relaxation time, whose size then cancels from the weak-field Hall coefficient.", "definitions": "The Hall tensor R is that of E = (R B) × J, and is negative for electrons. Its mean is a third of its trace. The Hall density is 1/|eR|, from that mean, and counts the carriers only for a single round pocket. ρλ is the resistivity times an equal path, and its mean is that of the mean conductivity. The Hall mobility is the size of the mean R over the mean resistivity, so in an anisotropic metal it mixes directions. It's left out where the anisotropy is extreme, or puts it above the mobility for every choice of axes. The ballistic conductance is per area of the named plane. x lies along a, y in the plane of a and b, and z at right angles to both.", "tests": "Our tests, as shares of a Hall tensor's largest component (or of 0.5e-10 m³/C, if that is more), for assumed scattering: in the main method, finer meshes and sheets moved about 4,000 metals' tensors at 0 K by a median 0.3%, about one in 100 by over 10%, and the worst by 56%. Our own sum over the triangles stands in for the orbits where the usual sheets failed, where ρλ differs over tenfold between directions, or where the tensors at 0 and 295 K lie very far apart. In PBEsol, VASP with BoltzTraP2 repeated 131 cells of up to 8 atoms within a median 2.5% for equal paths and 5% for equal times, though a tenth were over about 20% off, and the worst 73%. The finer settings moved the mean transverse magnetoresistance at 100 T nm by a median 0.3% of itself and up to 20%, where it's over 0.001%. HSE06's k-mesh is twice as coarse as the others', and neither it nor the phonons' meshes were tested.", "lab_check": "Our Hall coefficients missed their lab check, which was fixed beforehand for equal paths. In 15 nonmagnetic compounds at room temperature, two of them silicides and none an aluminide, the main method's differed from the measured ones by a median 59%, with one sign wrong, and 5 of 14 elements' signs were wrong too. For equal times the compounds' differed by 57%, with no sign wrong. With the phonons' own scattering they differed by 39%, with no sign wrong, in the 14 that gave a value. Most of the measurements are of films or were read off figures, and three doubtful ones were left out. Other studies of three of our worst misses, which we looked for only afterwards, differ from those used by up to tenfold and lie nearer to ours, so these figures may overstate our errors up to twofold.", "series": ["Crystals in I4/mmm with 2 Cu, 2 Si and 1 X in the primitive cell: Hall coefficients", "Crystals in I4/mmm with 2 Si, 1 Y and 2 X in the primitive cell: Hall coefficients"], "with_the_phonons'_scattering": "Its phonons weren't calculated, so its stability is unchecked too.", "Hall_coefficient_at_295_K_for_assumed_scattering_1e-10_m3_C": {"r²SCAN": {"equal_mean_free_paths": {"field along a": 3.72, "field along c": 2.44, "mean": 3.29}, "equal_relaxation_times": {"field along a": 1.84, "field along c": 0.899, "mean": 1.53}}, "PBEsol": {"equal_mean_free_paths": {"field along a": 3.41, "field along c": 2.49, "mean": 3.1}, "equal_relaxation_times": {"field along a": 2.13, "field along c": 1.25, "mean": 1.84}}, "LAK": {"equal_mean_free_paths": {"field along a": 3.93, "field along c": 2.42, "mean": 3.43}, "equal_relaxation_times": {"field along a": 1.68, "field along c": 0.677, "mean": 1.35}}, "HSE06": {"equal_mean_free_paths": {"field along a": 3.98, "field along c": 2.22, "mean": 3.39}, "equal_relaxation_times": {"field along a": 1.63, "field along c": 0.492, "mean": 1.25}}, "r²SCAN with spin–orbit coupling": {"equal_mean_free_paths": {"field along a": 3.73, "field along c": 2.44, "mean": 3.3}, "equal_relaxation_times": {"field along a": 1.84, "field along c": 0.898, "mean": 1.52}}}, "its_mean_for_equal_paths": {"sign": "All 5 methods with a value have it positive, though they share that assumption.", "range_across_methods_1e-10_m3_C": 0.33, "as_percent_of_their_mean_size": 10.0}, "from_that_mean": {"r²SCAN": {"sign": "as of holes", "Hall_density_1e22_per_cm3": 1.9, "Hall_density_per_atom": 0.295, "Hall_mobility_for_each_nm_of_path_cm2_V_s": 2.05}, "PBEsol": {"sign": "as of holes", "Hall_density_1e22_per_cm3": 2.01, "Hall_density_per_atom": 0.313, "Hall_mobility_for_each_nm_of_path_cm2_V_s": 1.99}, "LAK": {"sign": "as of holes", "Hall_density_1e22_per_cm3": 1.82, "Hall_density_per_atom": 0.283, "Hall_mobility_for_each_nm_of_path_cm2_V_s": 2.08}, "HSE06": {"sign": "as of holes", "Hall_density_1e22_per_cm3": 1.84, "Hall_density_per_atom": 0.287, "Hall_mobility_for_each_nm_of_path_cm2_V_s": 2.06}, "r²SCAN with spin–orbit coupling": {"sign": "as of holes", "Hall_density_1e22_per_cm3": 1.89, "Hall_density_per_atom": 0.295, "Hall_mobility_for_each_nm_of_path_cm2_V_s": 2.06}}, "by_band_in_r²SCAN_for_equal_paths": {"about": "The bands near the Fermi level, upwards in energy, but for those with next to no part. Two that a screw axis sticks together on a face of the zone count as one.", "bands": [{"percent_of_the_conductivity": 35.3, "part_of_the_mean_Hall_coefficient_1e-10_m3_C": 3.22}, {"percent_of_the_conductivity": 64.7, "part_of_the_mean_Hall_coefficient_1e-10_m3_C": 0.071}]}, "magnetoresistance": {"about": "The rise of the resistivity in a field, in % and to no finer than 0.001, for equal paths. It depends only on the field times the path. A mean is over fields and currents along x, y and z. These values have no lab check.", "transverse_mean": {"r²SCAN": {"100 T nm": 0.73, "1000 T nm": 23.0}, "PBEsol": {"100 T nm": 0.7, "1000 T nm": 23.0}, "LAK": {"100 T nm": 0.78, "1000 T nm": 23.0}, "HSE06": {"100 T nm": 0.77, "1000 T nm": 23.0}, "r²SCAN with spin–orbit coupling": {"100 T nm": 0.73, "1000 T nm": 23.0}}, "longitudinal_mean": {"r²SCAN": {"100 T nm": 0.58, "1000 T nm": 20.0}, "PBEsol": {"100 T nm": 0.55, "1000 T nm": 21.0}, "LAK": {"100 T nm": 0.64, "1000 T nm": 19.0}, "HSE06": {"100 T nm": 0.61, "1000 T nm": 19.0}, "r²SCAN with spin–orbit coupling": {"100 T nm": 0.58, "1000 T nm": 20.0}}, "in_r²SCAN_at_100_T_nm": {"field along x": {"current along x": 0.51, "current along y": 0.63, "current along z": 1.1}, "field along y": {"current along x": 0.63, "current along y": 0.51, "current along z": 1.1}, "field along z": {"current along x": 0.43, "current along y": 0.43, "current along z": 0.72}}}, "Fermi_surface": {"r²SCAN": {"rho_lambda_1e-16_ohm_m2": {"along a": 17.2, "along c": 14.2, "mean": 16.0}, "mean_speed_1e5_m_s": 8.34, "ballistic_conductance_1e15_S_m2": {"(001)": 0.482, "(100)": 0.459, "(110)": 0.434, "(101)": 0.466, "(111)": 0.441}}, "PBEsol": {"rho_lambda_1e-16_ohm_m2": {"along a": 16.8, "along c": 13.6, "mean": 15.6}, "mean_speed_1e5_m_s": 8.11, "ballistic_conductance_1e15_S_m2": {"(001)": 0.501, "(100)": 0.471, "(110)": 0.448, "(101)": 0.478, "(111)": 0.453}}, "LAK": {"rho_lambda_1e-16_ohm_m2": {"along a": 17.4, "along c": 14.9, "mean": 16.5}, "mean_speed_1e5_m_s": 8.25, "ballistic_conductance_1e15_S_m2": {"(001)": 0.462, "(100)": 0.451, "(110)": 0.424, "(101)": 0.456, "(111)": 0.431}}, "HSE06": {"rho_lambda_1e-16_ohm_m2": {"along a": 17.4, "along c": 15.0, "mean": 16.5}, "mean_speed_1e5_m_s": 9.51, "ballistic_conductance_1e15_S_m2": {"(001)": 0.46, "(100)": 0.451, "(110)": 0.425, "(101)": 0.456, "(111)": 0.432}}, "r²SCAN with spin–orbit coupling": {"rho_lambda_1e-16_ohm_m2": {"along a": 17.2, "along c": 14.2, "mean": 16.0}, "mean_speed_1e5_m_s": 8.33, "ballistic_conductance_1e15_S_m2": {"(001)": 0.482, "(100)": 0.459, "(110)": 0.433, "(101)": 0.466, "(111)": 0.44}}}, "at_0_K": {"Hall_coefficient_1e-10_m3_C": {"r²SCAN": {"equal_mean_free_paths": {"field along a": 3.68, "field along c": 2.43, "mean": 3.26}, "equal_relaxation_times": {"field along a": 1.85, "field along c": 0.922, "mean": 1.54}}}, "largest_change_of_a_component_with_finer_meshes_and_sheets_in_r²SCAN": {"equal_mean_free_paths": {"1e-10_m3_C": 0.007, "percent_of_the_largest_component": 0.2}, "equal_relaxation_times": {"1e-10_m3_C": 0.003, "percent_of_the_largest_component": 0.2}}}, "copper_calculated_likewise": {"Hall_coefficient_at_295_K_1e-10_m3_C": {"with_the_phonons'_scattering": {"r²SCAN": -0.399, "PBEsol": -0.389, "RPBE": -0.477}, "equal_mean_free_paths": {"r²SCAN": -0.357, "PBEsol": -0.358, "LAK": -0.35, "HSE06": -0.375}, "equal_relaxation_times": {"r²SCAN": -0.452, "PBEsol": -0.453, "LAK": -0.444, "HSE06": -0.472}}, "transverse_magnetoresistance_at_100_T_nm_percent": {"r²SCAN": 0.027, "PBEsol": 0.027, "LAK": 0.027, "HSE06": 0.028}}, "structure_in_r²SCAN": {"conventional_cell": {"lengths_A": [3.9634, 3.9634, 9.9124], "angles_deg": [90.0, 90.0, 90.0]}, "primitive_vectors_A": [[-1.9817, 1.9817, 4.9562], [1.9817, -1.9817, 4.9562], [1.9817, 1.9817, -4.9562]], "fractional_sites": [["Y", 0.0, 0.0, 0.0], ["Si", 0.6185, 0.6185, 0.0], ["Si", 0.3815, 0.3815, 0.0], ["Cu", 0.25, 0.75, 0.5], ["Cu", 0.75, 0.25, 0.5]]}, "run_times": ["r²SCAN relaxation of the crystal, with a search for lower electronic states, in our DFT code (5 atoms): 207 s on 32 vCPUs (AMD EPYC).", "r²SCAN Fermi sheets at 295 K, with their orbits in a magnetic field, in our DFT code (5 atoms): 40 s on 16 vCPUs (AMD EPYC 9R45).", "r²SCAN Fermi sheets at 0 K, with their orbits in a magnetic field, in our DFT code, 2 runs (5 atoms): 21 to 75 s each on 16 vCPUs (AMD EPYC 9755, Intel Xeon).", "PBEsol Fermi sheets at 295 K, with their orbits in a magnetic field, in our DFT code (5 atoms): 66 s on 16 vCPUs (AMD EPYC).", "LAK Fermi sheets at 295 K, with their orbits in a magnetic field, in our DFT code (5 atoms): 90 s on 16 vCPUs (AMD EPYC 9755).", "HSE06 Fermi sheets at 295 K, with their orbits in a magnetic field, in our DFT code (5 atoms): 134 s on 16 vCPUs (Intel Xeon).", "r²SCAN with spin–orbit coupling Fermi sheets at 295 K, with their orbits in a magnetic field, in our DFT code (5 atoms): 66 s on 16 vCPUs (AMD EPYC 9R45)."]}